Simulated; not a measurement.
{"formula": "CaTi2F10", "space_group": "C2", "property": "dielectric response", "method": {"name": "r²SCAN perturbation theory, at 0 K", "program": "dft"}, "notes": ["The indices and the reflectance, at normal incidence, hold well below the gap and above the vibrations, and the polarisability is by Clausius and Mossotti's relation. A single permittivity is a mean over directions, and the single index and the reflectance follow from the mean electronic permittivity. The principal indices are listed lowest first, and the birefringence is their spread.", "Tensors have x along a and y in the plane of a and b, and a Born tensor is that of the atom at its site's listed position, with a row for each direction of the field. An element's sites are numbered in the structure's order.", "The listed frequencies are harmonic, at Γ and transverse, with each degenerate set given once, and a negative one is imaginary. Stability away from Γ wasn't calculated.", "The remaining notes are on the crystal's structure and ground state.", "The gap of a halide in r²SCAN is typically 25 to 35% too narrow, by our tests."], "caution": "Some of these results are doubtful; see the notes after them.", "values": {"static_permittivity": null, "electronic_permittivity": 2.18, "ionic_permittivity": null, "refractive_index": 1.48, "principal_refractive_indices": [1.471, 1.479, 1.481], "birefringence": 0.01, "reflectance_below_the_gap": 0.037, "electronic_polarisability_Å3_per_formula_unit": 13.8, "static_permittivity_tensor": null, "electronic_permittivity_tensor": [[2.18, 0, 0.01], [0, 2.19, 0], [0.01, 0, 2.17]], "born_charges_e": [{"site": "Ca", "mean": 2.64, "tensor": [[2.68, 0, 0.2], [0, 2.95, 0], [0.2, 0, 2.3]]}, {"site": "Ti", "mean": 4.39, "tensor": [[4.35, -0.1, -0.19], [0.1, 4.16, -0.11], [-0.21, 0.15, 4.67]]}, {"site": "F1", "mean": -1.25, "tensor": [[-0.86, 0, 0.89], [0, -0.7, 0], [0.8, 0, -2.18]]}, {"site": "F2", "mean": -1.38, "tensor": [[-1.08, 0, 1.11], [0, -0.43, 0], [1.23, 0, -2.63]]}, {"site": "F3", "mean": -1.15, "tensor": [[-0.63, -0.32, 0.14], [-0.3, -2.05, 0.53], [0.12, 0.44, -0.79]]}, {"site": "F4", "mean": -1.09, "tensor": [[-0.63, 0.03, 0.1], [-0.03, -1.89, 0.33], [0.12, 0.19, -0.76]]}, {"site": "F5", "mean": -0.92, "tensor": [[-1.39, 0.1, -0.48], [0.06, -0.5, 0.03], [-0.49, 0.03, -0.88]]}, {"site": "F6", "mean": -1.23, "tensor": [[-2.07, -0.16, -0.67], [-0.12, -0.63, -0.07], [-0.66, -0.06, -0.98]]}], "infrared_active_frequencies_cm-1": [-7, 25, 50, 93, 106, 108, 109, 128, 144, 148, 165, 177, 193, 201, 232, 233, 257, 260, 272, 274, 283, 291, 306, 313, 342, 424, 444, 484, 500, 516, 589, 596, 629, 635, 716, 720], "permittivity_that_each_adds": null, "other_optical_frequencies_cm-1": [], "highest_polar_longitudinal_frequency_cm-1": 797}, "structure": {"cell": {"a": 9.067, "b": 6.547, "c": 7.738, "beta": 117.09}, "sites": [["Ca", "2a", 0, 0, 0], ["Ti", "4c", 0.0096, 0.4609, 0.258], ["F", "2a", 0, 0.3993, 0], ["F", "2b", 0, 0.5029, 0.5], ["F", "4c", 0.0189, 0.7309, 0.1954], ["F", "4c", 0.0181, 0.181, 0.7515], ["F", "4c", 0.2275, 0.44, 0.3844], ["F", "4c", 0.2238, 0.4902, 0.862]], "relaxed_in": "r²SCAN", "starting_structure": "a calculated one from the Materials Project"}, "ground_state": {"method": "r²SCAN", "program": "dft", "energy_above_hull_meV_per_atom": 38, "magnetic_order": "none"}, "notes_on_the_results": {"notes": ["The static permittivity is too unsure to count as a result. A polar vibration, at 7i cm⁻¹, is too near zero to tell whether the crystal would distort, since for such a vibration a real frequency under 29 cm⁻¹ can't be told from an imaginary one. From the electrons and the real vibrations alone, the static permittivity would be 6.44 along b, and from 4.69 to 24.8 in the plane of a and c, with a mean of 12.0.", "The lowest optical vibration's kinetic energy is 100% F, and the highest one's 68% F and 32% Ti.", "By site, the lowest vibration's kinetic energy is 30% F5, 24% F6, 20% F3 and 16% F4.", "The remaining notes are on the crystal's structure and ground state.", "The crystal lies 38 meV per atom above another structure of this formula, one from our own calculations in space group Pban."], "on_the_method": {"known_error": "In our tests against measurements, in r²SCAN, electronic permittivities under 5, in transition metals' compounds, were typically 10% off (4 crystals)."}}, "run_times": {"this_property": ["r²SCAN DFPT Γ-point phonons, permittivity and Born charges with their ground state (13 atoms, 48 k-points, further k-points of its own for the field's response): 32 s on 16 vCPUs (Intel Xeon)."]}}